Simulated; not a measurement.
{"formula": "C13H10Cl2N2PtS", "space_group": "P-1", "property": "relaxed structure and formation energy", "method": {"name": "r²SCAN+rVV10", "program": "dft", "known_error": "On molecular and organic crystals with hydrogen in our tests, none with a Hubbard U, it put 14 formation energies 0.1 eV per atom below their measured enthalpies, and made volumes 5% too small, on average. Its competing phases and elements may have used any of our builds. Put on one zero, their energies agreed within 0.13 meV per atom in nine of ten, but about one magnetic run in fifty ended in another state."}, "notes": ["The values with spin–orbit coupling rest on a further run, with no atom moved. All the others leave it out.", "The hull is built from a list of measured and predicted phases of these elements, in the same method. Most of those were relaxed by a learned potential and then loosely by DFT, which in a few left the potential's cell as it was.", "In our tests the cohesive energies of 22 transition metals missed by 0.4 eV per atom on average, and a compound carries its elements' errors in proportion.", "The formation energy leaves out zero-point energy, which matters with so much hydrogen.", "The cohesive energy is relative to free atoms, and not to free molecules.", "An organic compound can lie far above the hull and still keep, since its bonds change only over high barriers.", "The groups are judged by their atoms' distances, and leave out bonds to metals.", "A label such as N1 counts that element's sites, in the structure's order.", "Our list of phases has no other structure of this formula, so none was compared."], "caution": "Some of these results are doubtful; see the notes after them.", "structure": {"cell": {"a": 7.171, "b": 8.645, "c": 11.03, "alpha": 105.21, "beta": 91.78, "gamma": 97.08}, "sites": [["N", "2i", 0.222, 0.0852, 0.0086], ["N", "2i", 0.2647, 0.9413, 0.9732], ["H", "2i", 0.0817, 0.4432, 0.3649], ["H", "2i", 0.0863, 0.4622, 0.8508], ["H", "2i", 0.1346, 0.3671, 0.1361], ["H", "2i", 0.1851, 0.9712, 0.3872], ["H", "2i", 0.229, 0.3696, 0.9401], ["H", "2i", 0.2818, 0.3657, 0.7835], ["H", "2i", 0.2549, 0.0881, 0.7873], ["H", "2i", 0.3255, 0.9682, 0.5664], ["H", "2i", 0.4098, 0.6909, 0.502], ["H", "2i", 0.4405, 0.5369, 0.6618], ["Pt", "2i", 0.2816, 0.8117, 0.0936], ["C", "2i", 0.1144, 0.3239, 0.3183], ["C", "2i", 0.1309, 0.2101, 0.3856], ["C", "2i", 0.1422, 0.2807, 0.1909], ["C", "2i", 0.1746, 0.0554, 0.3308], ["C", "2i", 0.1874, 0.1266, 0.1341], ["C", "2i", 0.2047, 0.0112, 0.2037], ["C", "2i", 0.2275, 0.436, 0.8688], ["C", "2i", 0.2953, 0.9681, 0.7582], ["C", "2i", 0.3063, 0.8798, 0.847], ["C", "2i", 0.3333, 0.8993, 0.6351], ["C", "2i", 0.3594, 0.7243, 0.8118], ["C", "2i", 0.3817, 0.7432, 0.5992], ["C", "2i", 0.397, 0.6563, 0.6878], ["S", "2i", 0.3913, 0.6198, 0.9287], ["Cl", "2i", 0.0958, 0.2629, 0.5454], ["Cl", "2i", 0.3095, 0.682, 0.2495]], "relaxed_in": "r²SCAN+rVV10", "before_relaxation": {"source": "a measured one from the Crystallography Open Database", "space_group": "P-1", "cell": {"a": 7.424, "b": 8.777, "c": 11.069, "alpha": 105.43, "beta": 91.8, "gamma": 96.64}, "sites": [["N", "2i", 0.2237, 0.0838, 0.0062], ["N", "2i", 0.2673, 0.9417, 0.9715], ["H", "2i", 0.0856, 0.4198, 0.3542], ["H", "2i", 0.1092, 0.4773, 0.8629], ["H", "2i", 0.1334, 0.3479, 0.1411], ["H", "2i", 0.1814, 0.9851, 0.3763], ["H", "2i", 0.2286, 0.3836, 0.9296], ["H", "2i", 0.2601, 0.386, 0.7907], ["H", "2i", 0.2611, 0.0658, 0.7787], ["H", "2i", 0.3285, 0.9533, 0.5746], ["H", "2i", 0.4076, 0.6979, 0.5159], ["H", "2i", 0.4357, 0.5579, 0.6642], ["Pt", "2i", 0.2832, 0.8146, 0.0916], ["C", "2i", 0.1148, 0.319, 0.3149], ["C", "2i", 0.1302, 0.2076, 0.3816], ["C", "2i", 0.1438, 0.2762, 0.1887], ["C", "2i", 0.1733, 0.0563, 0.3279], ["C", "2i", 0.1889, 0.1245, 0.1328], ["C", "2i", 0.2047, 0.0113, 0.2005], ["C", "2i", 0.2282, 0.4469, 0.871], ["C", "2i", 0.2959, 0.9641, 0.7559], ["C", "2i", 0.309, 0.8791, 0.8441], ["C", "2i", 0.3352, 0.8962, 0.634], ["C", "2i", 0.3622, 0.7273, 0.8107], ["C", "2i", 0.3848, 0.7436, 0.599], ["C", "2i", 0.4002, 0.6593, 0.6873], ["S", "2i", 0.3918, 0.624, 0.9274], ["Cl", "2i", 0.0926, 0.2613, 0.5411], ["Cl", "2i", 0.3018, 0.6821, 0.2432]]}}, "values": {"formation_energy_eV_per_atom": -0.012, "energy_above_hull_meV_per_atom": 338, "cohesive_energy_eV_per_atom": 5.01, "band_gap_eV": 1.59, "gap_is_direct": true, "least_direct_gap_eV": 1.59, "density_g_per_cm3": 2.5, "volume_Å3_per_atom": 11.27, "magnetic_order": "none", "formation_energy_with_spin_orbit_eV_per_atom": -0.011, "band_gap_with_spin_orbit_eV": 1.55, "least_direct_gap_with_spin_orbit_eV": 1.55, "covalent_groups_of_non_metals_per_formula_unit": {"C13H10ClN2S": 1}, "dimensions_of_bonding": 0, "is_polar": false, "nearest_neighbours_Å": {"H–C": 1.08, "N–N": 1.28, "N–C": 1.37, "C–C": 1.38, "C–Cl": 1.74, "C–S": 1.78, "N–Pt": 1.96, "Pt–Cl": 2.3}, "neighbours": {"N1": "1 N at 1.28 Å and 1 C at 1.37 Å (N–N–C 111°)", "N2": "1 N at 1.28 Å, 1 C at 1.41 Å (N–N–C 119°) and 1 Pt at 1.96 Å", "H1, H2, H3, H4, H5, H6, H7, H8, H9 and H10": "1 C at 1.08 to 1.09 Å", "Pt": "1 N at 1.96 Å, 1 C at 1.98 Å (N–Pt–C 79°), 1 Cl at 2.30 Å and 1 S at 2.35 Å [PtNCClS square, angles 79 to 98°]", "C1, C3, C4, C8, C10, C12 and C13": "1 H at 1.08 Å and 2 C at 1.38 to 1.40 Å (C–C–C 118 to 121°)", "C2": "2 C at 1.39 Å (123° apart) and 1 Cl at 1.74 Å", "C5 and C9": "1 N at 1.37 to 1.41 Å and 2 C at 1.40 to 1.42 Å", "C6": "2 C at 1.38 and 1.42 Å (118° apart) and 1 Pt at 1.98 Å", "C7": "3 H at 1.09 Å and 1 S at 1.81 Å", "C11": "2 C at 1.39 and 1.40 Å (120° apart) and 1 S at 1.78 Å", "S": "2 C at 1.78 and 1.81 Å (102° apart) and 1 Pt at 2.35 Å", "Cl1": "1 C at 1.74 Å", "Cl2": "1 Pt at 2.30 Å"}, "lowest_mixture_of_other_formulas": [{"formula": "C", "share_of_atoms": 0.431}, {"formula": "NH4Cl", "space_group": "P-43m", "share_of_atoms": 0.414, "formation_energy_eV_per_atom": -0.706, "structure_is_from": "the Materials Project"}, {"formula": "CH4", "space_group": "I-43m", "share_of_atoms": 0.086, "formation_energy_eV_per_atom": -0.258, "structure_is_from": "the Materials Project"}, {"formula": "PtS", "space_group": "P4_2/mmc", "share_of_atoms": 0.069, "formation_energy_eV_per_atom": -0.518, "structure_is_from": "the Materials Project"}], "energy_above_that_mixture_meV_per_atom": 338}, "measured": ["Measured at an unlisted temperature: a = 7.424 Å, b = 8.777 Å, c = 11.069 Å, α = 105.43°, β = 91.80° and γ = 96.64° (Bagchi and Bandyopadhyay, Acta Crystallographica E, 2008; COD 2217396). The relaxed volume is 5.2% smaller. In the measured cell, the relaxed fractional coordinates put every atom but H within 0.10 Å of its measured place, and every H within 0.26 Å. A measured place of H is often rough, above all where it was found with X-rays, which hardly see H and put it too near the atom that it is bonded to."], "notes_on_the_results": {"notes": ["DFT reaches this structure both by itself and after a learned potential has taken the relaxation's first steps. No distortion of lower symmetry was looked for, except any that an order of spins or orbitals brings, so the crystal may be unstable against one.", "Its volume ends 5% smaller than in the measured structure from which it began. The calculation leaves out thermal and zero-point expansion.", "The strongest bonds, judged by their lengths, form separate PtC₁₃N₂H₁₀SCl₂ groups, and the shortest contact between those is H–H at 2.20 Å. Between atoms other than H it is C–C at 3.31 Å.", "The formation energy is relative to N₂ molecules, H₂ molecules, fcc Pt, graphite, orthorhombic S₈ and Cl₂ molecules.", "No moments survive from a start with parallel spins.", "The band gap is direct, at the zone-boundary point k = (0, 0.5, 0). The conduction bands are as low at a point near k = (0.13, 0.12, 0.13), to within 0.01 eV. Here k is in the reciprocal axes of the conventional cell.", "In our tests on crystals of molecules, so narrow a gap in r²SCAN+rVV10 was typically 25 to 40% narrower than HSE06's."]}, "run_times": {"relaxation_and_ground_state": ["The learned potential PET-MAD, first guess at the structure, which DFT may not use (58 atoms): 48 s on 4 vCPUs (AMD EPYC).", "r²SCAN+rVV10 single point, 3 runs (58 atoms): from 15 s (12 k-points) to 38 s (18 k-points, spin-polarised) on 16 vCPUs (Intel Xeon), summing to 80 s.", "r²SCAN+rVV10 relaxation, 5 runs (58 atoms): from 17 s (18 k-points, 2 steps) to 2.0 min (18 k-points, 15 steps) on 16 vCPUs (Intel Xeon), summing to 4.4 min.", "r²SCAN+rVV10 single point with band energies, 2 runs (58 atoms, 18 k-points): 34 s (bands at 23 k-points) and 38 s (bands at 81 k-points) on 16 vCPUs (Intel Xeon).", "r²SCAN+rVV10+SOC single point with band energies (58 atoms, 12 k-points, bands at 12 k-points): 22 s on 16 vCPUs (AMD EPYC).", "Together these used 2.0 vCPU-hours."]}}